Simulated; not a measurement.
{"formula": "Pd4Al3", "space_group": "R-3", "property": "orbital make-up of the electronic states", "method": {"name": "r²SCAN, with Löwdin's projections of the states", "program": "our DFT code", "known_error": "In our tests on 61 crystals, our DFT code and VASP agreed within 0.05 eV on a centre and 1 point on a share nine times in ten, but another choice of orbitals often changes a share by 10 to 60% of itself, and typically moves a centre by 0.1 eV, or by 0.3 for an early metal's d and 0.7 for a metal's p."}, "notes": ["Our DFT code projects the states on free atoms' orbitals, made orthogonal by Löwdin's method, and our own script averages over energy, so counts and shares are approximate.", "A shell's centre is the mean energy of the middle 80% of its filled states, over all its element's atoms, and its marks are the means around their 10% and 90% points. Its count includes its share of the bonds, so a formally empty shell has one too.", "Energies are from the Fermi level, and states are counted down to −12 eV, or −17 for Al 3p. A shell may have gaps between its marks, so its centre is a mean and needn't be a level. Weight in a distant band can pull a mark far out, and the centre too.", "Densities of states are of both spins, and are converged to about 5%, except beside narrow peaks and in dips. Those at the Fermi level are averaged over about 0.1 eV, so beside a steep edge they take in its tail.", "The rest of the states lies in shells that aren't named, such as most elements' outer s, or in no orbital, as between the atoms. Most metals' empty p shells aren't projected on, so their neighbours' counts and shares take in part of that weight."], "values": {"filled_shells": {"Pd 4d": {"electrons_per_atom": 9.4, "centre_eV": -3.73, "lower_mark_eV": -5.7, "upper_mark_eV": -1.7}, "Al 3p": {"electrons_per_atom": 2.1, "centre_eV": -4.18, "lower_mark_eV": -7.6, "upper_mark_eV": -0.6}}, "states_at_the_fermi_level_per_eV_per_atom": 0.35, "mean_states_per_eV_per_atom_in_ranges_from_the_fermi_level": {"−1.5 to 0 eV": 0.41, "−0.3 to 0 eV": 0.38, "0 to 0.3 eV": 0.34, "0 to 1.5 eV": 0.28}, "shares_at_the_fermi_level_percent": {"Al 3p": 41, "Pd 4d": 40, "the rest": 18}, "states_at_the_fermi_level_per_eV_per_atom_of_its_element": {"Pd 4d": 0.25, "Al 3p": 0.34}}, "structure": {"cell": {"a": 11.414, "c": 5.328}, "sites": [["Pd", "3a", 0, 0, 0], ["Pd", "3b", 0, 0, 0.5], ["Pd", "18f", 0.0495, 0.2504, 0.1769], ["Al", "18f", 0.0464, 0.2295, 0.6851]], "relaxed_in": "r²SCAN", "starting_structure": "a calculated one from the Alexandria database"}, "ground_state": {"method": "r²SCAN", "program": "our DFT code", "energy_above_hull_meV_per_atom": 51, "magnetic_order": "none"}, "notes_on_the_results": {"notes": ["Within 1.5 eV of the Fermi level the density of states, per eV and atom and averaged over about 0.1 eV, is highest (0.55) at the lower end of that range. Within 1.5 eV of the Fermi level it is lowest (0.20) at the upper end of that range."]}, "run_times": {"this_property": ["Our DFT code, r²SCAN single point with density of states (14 atoms, 8×8×8 k-mesh, 14×14×14 k-mesh for the density of states): 45 s on 16 vCPUs (AMD EPYC)."]}}